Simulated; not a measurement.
{"formula": "Ca3UHf2N6", "space_group": "C2/m", "property": "magnetic ground state among collinear orders", "method": {"name": "r²SCAN", "program": "dft", "known_error": "On compounds of Ce, Yb and the actinides in our tests, it told rightly whether a magnet has a net moment or is an antiferromagnet in 29 of 41, and gave moments to 30 of 43 that have no magnetic order. Its competing phases and elements may have used any of our builds. Put on one zero, their energies agreed within 0.13 meV per atom in nine of ten, but about one magnetic run in fifty ended in another state."}, "notes": ["The moments are spins alone, and a site's is that within a sphere whose radius is about 0.4 of its atom's shortest bond.", "The values with spin–orbit coupling rest on a further run, with no atom moved and the spins started along c. All the others leave it out. A small change in an actinide's spin doesn't show that the coupling matters little.", "The polarisation is averaged over about 0.1 eV.", "A partly filled 5f shell has several states in r²SCAN, and a calculation can end in one that is up to 0.1 eV per atom above the lowest, with another gap and another ranking of the magnetic orders. In our tests, r²SCAN's volumes for metals with moments on uranium ran from 4% too small to 7% too large. In our tests against measurement, r²SCAN bound U₂N₃ too strongly, by 0.12 to 0.15 eV per atom, though it had UN's formation energy right.", "The moments on uranium are the spins alone, without the orbital moment, which opposes the spin and is usually as large or larger. The real moments on uranium, and their order, may be quite different, and in many such metals they vanish.", "DFT can miss strong correlation in the 5f bands of uranium, so the real states at the Fermi level may be quite different.", "r²SCAN can give a metal moments that are too large, or that the real one lacks, and can choose the wrong order."], "caution": "Some of these results are doubtful; see the notes after them.", "structure": {"cell": {"a": 5.791, "b": 10.029, "c": 5.925, "beta": 109}, "sites": [["Ca", "2a", 0, 0, 0], ["Ca", "4g", 0, 0.3313, 0], ["U", "2d", 0, 0.5, 0.5], ["Hf", "4h", 0, 0.1664, 0.5], ["N", "4i", 0.2349, 0, 0.712], ["N", "8j", 0.2387, 0.332, 0.7128]], "relaxed_in": "r²SCAN", "starting_structure": "a calculated one from the Alexandria database"}, "values": {"magnetic_order": "ferromagnetic", "kind_of_order_is_decided_in_this_method": false, "net_moment_μB_per_formula_unit": 1.06, "magnetisation_T": 0.076, "site_moments_μB": {"U": 0.9}, "spin_polarisation_at_fermi_level_percent": 6, "with_spin_orbit": {"sizes_of_spin_moments_μB": {"U": 0.81}, "net_spin_moment_μB_per_formula_unit": 1.0}, "without_it_on_the_same_k_points": {"sizes_of_spin_moments_μB": {"U": 0.91}, "net_spin_moment_μB_per_formula_unit": 1.1}, "list_of_orders": [{"order": "spins opposed in 2/3 of the U–U pairs at 5.79 Å, none at 5.92 Å and all at 6.80 Å", "energy_meV_per_magnetic_atom": -0.5}, {"order": "spins opposed in none of the U–U pairs at 5.79 Å, all at 5.92 Å and all at 6.80 Å", "energy_meV_per_magnetic_atom": -0.4}, {"order": "parallel spins", "energy_meV_per_magnetic_atom": 0}, {"order": "spins opposed in 2/3 of the U–U pairs at 5.79 Å, none at 5.92 Å and none at 6.80 Å", "energy_meV_per_magnetic_atom": 3.6}]}, "ground_state": {"method": "r²SCAN", "program": "dft", "energy_above_hull_meV_per_atom": 11}, "notes_on_the_results": {"notes": ["By their coarse meshes of k-points, the list's energies can be several meV off.", "The magnetic order is undecided, since the lowest states are too close to rank with confidence. One of them has opposed spins and no net moment, and the values are for another.", "This is the lowest state found from seven collinear starts. The list's distances and energies, per U, are from rougher runs with fewer k-points, on the structure relaxed from parallel spins. With the full k-points, and relaxed only where that promised a gain, the best other state lies 0.9 meV per U higher. The list leaves out further states, from +5.7 up."]}}